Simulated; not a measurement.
{"formula": "K4OsO4", "space_group": "C2/m", "property": "Bader charges", "method": {"name": "r²SCAN, with Bader's analysis of the density", "program": "our DFT code", "known_error": "In our tests on over 100 crystals, our DFT code's and VASP's mean charges of an element differed by 0.01 e in the median, and by about 0.3 e at most, in perchlorates, where our DFT code's match a calculation with all the electrons."}, "notes": ["A Bader charge is not an oxidation state: in a salt it's usually smaller, and in an alloy it also counts how the atoms share the space.", "Our own script averages the atoms' charges, and gives any maximum of the density on a bond between two like atoms of a non-metal or metalloid to those atoms.", "The values leave out spin–orbit coupling.", "The remaining notes are on the crystal's structure and ground state.", "The magnetic orders were compared without spin–orbit coupling, which is strong on Os, and can change which is lowest.", "r²SCAN can choose the wrong magnetic order, or give one to a crystal that really has none."], "caution": "The crystal's structure or ground state is in some doubt; see the notes after the results.", "values": {"mean_charges_e": {"K": 0.82, "Os": 1.54, "O": -1.21}, "mean_basin_volumes_Å3": {"K": 20.1, "Os": 19.8, "O": 17.2}}, "structure": {"cell": {"a": 9.222, "b": 6.278, "c": 6.153, "beta": 106.29}, "sites": [["K", "4i", 0.1922, 0, 0.5836], ["K", "4i", 0.3774, 0, 0.1359], ["Os", "2a", 0, 0, 0], ["O", "8j", 0.1077, 0.2128, 0.199]], "relaxed_in": "r²SCAN", "starting_structure": "a calculated one, made by putting other elements into a structure from the Materials Project or the Crystallography Open Database and relaxing it with the learned potential PET-OMat"}, "ground_state": {"method": "r²SCAN", "program": "our DFT code", "energy_above_hull_meV_per_atom": 11, "magnetic_order": "antiferromagnetic"}, "notes_on_the_results": {"notes": ["The remaining notes are on the crystal's structure and ground state.", "The crystal lies 11 meV per atom above another structure of this formula, one built by analogy with a form of Rb₄OsO₄, in space group I4/m.", "Without a U, the gap in r²SCAN of a compound with moments on an open d shell can be several times too narrow."]}, "run_times": {"this_property": ["Our DFT code, r²SCAN single point with Bader charges (18 atoms, 120 k-points, spin-polarised): 41 s on 16 vCPUs (Intel Xeon)."]}}